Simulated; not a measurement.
{"formula": "Y2Co2In", "space_group": "C2/c", "property": "plasma frequency and Fermi velocity", "method": {"name": "r²SCAN", "program": "The DFT code and BoltzTraP2 26.3.1", "known_error": "In our tests on 28 metals, its plasma frequencies missed the measured ones by 13% in the median and were mostly too high, most of all in the magnets Fe and FeSn, at 1.7 and 2.6 times the measured."}, "notes": ["BoltzTraP2 interpolated the bands from 4051 irreducible k-points. The sums over the Fermi surface are at 300 K, without spin–orbit coupling. The plasma frequency is Drude's, unscreened. All electrons are taken to have one mean free path λ, which isn't calculated. Correlations that make electrons heavier are left out.", "These are the figures of the magnetic order that is given, and can change much with that order.", "The remaining notes are on the crystal's structure and ground state.", "r²SCAN puts the magnetic metals Cr, Fe and Co too low in energy beside many of their compounds, so one that has been made can seem unstable, most of all where that element is among its competing phases.", "r²SCAN can give a metal moments that are too large, or that the real one lacks, and can choose the wrong order."], "caution": "The crystal's structure or ground state is in some doubt; see the notes after the results.", "values": {"plasma_frequency_eV": 2.12, "rms_fermi_velocity_1e5_m_per_s": 2.1, "resistivity_times_mean_free_path_1e-16_ohm_m2": 25.2, "lowest_plasma_frequency_eV": 2.03, "highest_plasma_frequency_eV": 2.26, "resistivity_times_mean_free_path_along_best_axis_1e-16_ohm_m2": 23.2, "resistivity_times_mean_free_path_along_worst_axis_1e-16_ohm_m2": 26.8}, "structure": {"cell": {"a": 9.768, "b": 5.518, "c": 7.812, "beta": 104.26}, "sites": [["Y", "8f", 0.1485, 0.1451, 0.1474], ["Co", "8f", 0.1522, 0.3454, 0.5017], ["In", "4e", 0, 0.6429, 0.25]], "relaxed_in": "r²SCAN", "starting_structure": "a guess, made by putting other elements into a known structure and scaling its cell"}, "ground_state": {"method": "r²SCAN", "program": "dft", "energy_above_hull_meV_per_atom": 104, "magnetic_order": "antiferromagnetic"}, "notes_on_the_results": {"notes": ["The plasma frequency is 2.26 eV at 12° from c, 2.06 along b and 2.03 at 12° from the normal to the bc plane, with a root mean square of 2.12. On their own k-mesh, these sums have 0.79 states per eV and atom at the Fermi level.", "The resistivity times λ is 23.2 × 10⁻¹⁶ Ω m² at 19° from c, 26.1 along b and 26.8 at 19° from the normal to the bc plane, with a harmonic mean of 25.2.", "The remaining notes are on the crystal's structure and ground state.", "Another structure of this formula, one built by analogy with a form of Y₂Ni₂In, in space group Cmmm, lies 91 meV per atom below the crystal."]}, "run_times": {"this_property": ["r²SCAN single point with band energies, 14 runs (10 atoms, 450 k-points, spin-polarised): from 43 s (bands at 482 k-points) to 2.1 min (bands at 675 k-points) on 16 vCPUs, summing to 22 min.", "BoltzTraP2, band interpolation and Boltzmann transport, 3 runs (10 atoms, 16 bands): from 4 s (203 irreducible k-points) to 11 s (1,446 irreducible k-points) on 4 vCPUs (Intel Xeon), summing to 20 s.", "BoltzTraP2, band interpolation and Boltzmann transport (10 atoms, 16 bands, 4,051 irreducible k-points): 34 s on 32 vCPUs (AMD EPYC).", "Together these used 6.1 vCPU-hours."]}}